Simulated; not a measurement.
{"series": "infrared bands: on hydroxylated α-Al₂O₃(0001), with 15.3 bridging OH per nm²: a precursor of Si binds at O–H and loses NMe₂ as HNMe₂", "what_changes": "the rest of the precursor", "about": "These values are gathered from the members' own records, and the series may have further members that aren't given here. A pair of members is compared in the methods that have both. The methods disagree on it if two put it in opposite orders, each by more than any stated margin, and it's otherwise too close to tell if one is within that margin. Signs are counted likewise. A percentage is null where the mean size is within the margin. Agreement between methods doesn't show that they're right.", "quantities": [{"quantity": "the harmonic wavenumber of the mean O–H stretch of weakly hydrogen-bonded OH on two A, after the step, in cm⁻¹", "methods_and_checks": ["Plane-wave PAW DFT on slabs in VASP 6.6.1, with each method's force constants at its own minimum, for the atoms around the named group alone. In the quantity's name, M stands for an added group's central atom, A for one of the face's own atoms other than C, N, O or a chalcogen, and Hal for a halogen. A mean is over r²SCAN+rVV10's modes of that motion, by our code's assignment, whatever their phase or intensity, so neither it nor a highest mode need be where a member's band peaks. The other methods' modes are matched to those. Anharmonicity, which these values lack, lowers a stretch of H by about 4%, or more if it's hydrogen-bonded. Against 27 measured bands of groups on oxides and nitrides, mostly as powders or films, r²SCAN+rVV10's wavenumbers (with anharmonicity for stretches of H, and otherwise harmonic) are a median 1.5% off, or 27 cm⁻¹, with 11 too high. 25 are within 6%, and the worst is 9% off. Of 24 differences of 20 cm⁻¹ or more between like bands, 19 have the right sign, and their median error is 60%. 2 more measured bands couldn't be matched with a calculated one. 1 hadn't finished, and couldn't turn the verdict. That missed our marks, which were a median of 2.5%, nine in ten within 6%, four signs in five, and differences to 50%."], "members": [{"member": "SiMe₂(NMe₂)₂", "note": "Here it's the mean O–H stretch of weakly hydrogen-bonded OH on two Al.", "r²SCAN+rVV10": 3875.0, "rev-vdW-DF2": 3738.0, "PBEsol": 3736.0}, {"member": "SiMe₃(NMe₂)", "note": "Here it's the mean O–H stretch of weakly hydrogen-bonded OH on two Al.", "r²SCAN+rVV10": 3865.0, "rev-vdW-DF2": 3729.0, "PBEsol": 3717.0}], "agreement": {"margin": 10.0, "all methods": {"on_each_member's_sign": {"agree": 2, "disagree": 0}, "on_each_pair's_order": {"agree": 0, "disagree": 0, "too_close_to_tell": 1}}, "rev-vdW-DF2 against r²SCAN+rVV10": {"on_each_member's_sign": {"agree": 2, "disagree": 0}, "on_each_pair's_order": {"agree": 0, "disagree": 0, "too_close_to_tell": 1}, "mean_difference": -136.0, "mean_absolute_difference_as_percent_of_the_mean_size": 3.5, "mean_absolute_difference_in_changes_between_members_as_percent_of_their_mean_size": null}, "PBEsol against r²SCAN+rVV10": {"on_each_member's_sign": {"agree": 2, "disagree": 0}, "on_each_pair's_order": {"agree": 0, "disagree": 0, "too_close_to_tell": 1}, "mean_difference": -144.0, "mean_absolute_difference_as_percent_of_the_mean_size": 3.7, "mean_absolute_difference_in_changes_between_members_as_percent_of_their_mean_size": null}}}, {"quantity": "the harmonic wavenumber of the mean C–H stretch of CH₃ on M, after the step, in cm⁻¹", "methods_and_checks": ["Plane-wave PAW DFT on slabs in VASP 6.6.1, with each method's force constants at its own minimum, for the atoms around the named group alone. In the quantity's name, M stands for an added group's central atom, A for one of the face's own atoms other than C, N, O or a chalcogen, and Hal for a halogen. A mean is over r²SCAN+rVV10's modes of that motion, by our code's assignment, whatever their phase or intensity, so neither it nor a highest mode need be where a member's band peaks. The other methods' modes are matched to those. Anharmonicity, which these values lack, lowers a stretch of H by about 4%, or more if it's hydrogen-bonded. Against 27 measured bands of groups on oxides and nitrides, mostly as powders or films, r²SCAN+rVV10's wavenumbers (with anharmonicity for stretches of H, and otherwise harmonic) are a median 1.5% off, or 27 cm⁻¹, with 11 too high. 25 are within 6%, and the worst is 9% off. Of 24 differences of 20 cm⁻¹ or more between like bands, 19 have the right sign, and their median error is 60%. 2 more measured bands couldn't be matched with a calculated one. 1 hadn't finished, and couldn't turn the verdict. That missed our marks, which were a median of 2.5%, nine in ten within 6%, four signs in five, and differences to 50%."], "members": [{"member": "SiMe₂(NMe₂)₂", "note": "Here it's the mean C–H stretch of CH₃ on Si.", "r²SCAN+rVV10": 3063.0, "rev-vdW-DF2": 2979.0, "PBEsol": 2999.0}, {"member": "SiMe₃(NMe₂)", "note": "Here it's the mean C–H stretch of CH₃ on Si.", "r²SCAN+rVV10": 3060.0, "rev-vdW-DF2": 2978.0, "PBEsol": 3000.0}], "agreement": {"margin": 10.0, "all methods": {"on_each_member's_sign": {"agree": 2, "disagree": 0}, "on_each_pair's_order": {"agree": 0, "disagree": 0, "too_close_to_tell": 1}}, "rev-vdW-DF2 against r²SCAN+rVV10": {"on_each_member's_sign": {"agree": 2, "disagree": 0}, "on_each_pair's_order": {"agree": 0, "disagree": 0, "too_close_to_tell": 1}, "mean_difference": -83.0, "mean_absolute_difference_as_percent_of_the_mean_size": 2.7, "mean_absolute_difference_in_changes_between_members_as_percent_of_their_mean_size": null}, "PBEsol against r²SCAN+rVV10": {"on_each_member's_sign": {"agree": 2, "disagree": 0}, "on_each_pair's_order": {"agree": 0, "disagree": 0, "too_close_to_tell": 1}, "mean_difference": -62.0, "mean_absolute_difference_as_percent_of_the_mean_size": 2.0, "mean_absolute_difference_in_changes_between_members_as_percent_of_their_mean_size": null}}}, {"quantity": "the harmonic wavenumber of the mean umbrella of CH₃ on M, after the step, in cm⁻¹", "methods_and_checks": ["Plane-wave PAW DFT on slabs in VASP 6.6.1, with each method's force constants at its own minimum, for the atoms around the named group alone. In the quantity's name, M stands for an added group's central atom, A for one of the face's own atoms other than C, N, O or a chalcogen, and Hal for a halogen. A mean is over r²SCAN+rVV10's modes of that motion, by our code's assignment, whatever their phase or intensity, so neither it nor a highest mode need be where a member's band peaks. The other methods' modes are matched to those. Anharmonicity, which these values lack, lowers a stretch of H by about 4%, or more if it's hydrogen-bonded. Against 27 measured bands of groups on oxides and nitrides, mostly as powders or films, r²SCAN+rVV10's wavenumbers (with anharmonicity for stretches of H, and otherwise harmonic) are a median 1.5% off, or 27 cm⁻¹, with 11 too high. 25 are within 6%, and the worst is 9% off. Of 24 differences of 20 cm⁻¹ or more between like bands, 19 have the right sign, and their median error is 60%. 2 more measured bands couldn't be matched with a calculated one. 1 hadn't finished, and couldn't turn the verdict. That missed our marks, which were a median of 2.5%, nine in ten within 6%, four signs in five, and differences to 50%."], "members": [{"member": "SiMe₂(NMe₂)₂", "note": "Here it's the mean umbrella of CH₃ on Si.", "r²SCAN+rVV10": 1248.0, "rev-vdW-DF2": 1219.0, "PBEsol": 1189.0}, {"member": "SiMe₃(NMe₂)", "note": "Here it's the mean umbrella of CH₃ on Si.", "r²SCAN+rVV10": 1242.0, "rev-vdW-DF2": 1214.0, "PBEsol": 1184.0}], "agreement": {"margin": 10.0, "all methods": {"on_each_member's_sign": {"agree": 2, "disagree": 0}, "on_each_pair's_order": {"agree": 0, "disagree": 0, "too_close_to_tell": 1}}, "rev-vdW-DF2 against r²SCAN+rVV10": {"on_each_member's_sign": {"agree": 2, "disagree": 0}, "on_each_pair's_order": {"agree": 0, "disagree": 0, "too_close_to_tell": 1}, "mean_difference": -28.5, "mean_absolute_difference_as_percent_of_the_mean_size": 2.3, "mean_absolute_difference_in_changes_between_members_as_percent_of_their_mean_size": null}, "PBEsol against r²SCAN+rVV10": {"on_each_member's_sign": {"agree": 2, "disagree": 0}, "on_each_pair's_order": {"agree": 0, "disagree": 0, "too_close_to_tell": 1}, "mean_difference": -58.5, "mean_absolute_difference_as_percent_of_the_mean_size": 4.7, "mean_absolute_difference_in_changes_between_members_as_percent_of_their_mean_size": null}}}, {"quantity": "the harmonic wavenumber of the highest heavy-atom stretch of O on two A and M, after the step, in cm⁻¹", "methods_and_checks": ["Plane-wave PAW DFT on slabs in VASP 6.6.1, with each method's force constants at its own minimum, for the atoms around the named group alone. In the quantity's name, M stands for an added group's central atom, A for one of the face's own atoms other than C, N, O or a chalcogen, and Hal for a halogen. A mean is over r²SCAN+rVV10's modes of that motion, by our code's assignment, whatever their phase or intensity, so neither it nor a highest mode need be where a member's band peaks. The other methods' modes are matched to those. Anharmonicity, which these values lack, lowers a stretch of H by about 4%, or more if it's hydrogen-bonded. Against 27 measured bands of groups on oxides and nitrides, mostly as powders or films, r²SCAN+rVV10's wavenumbers (with anharmonicity for stretches of H, and otherwise harmonic) are a median 1.5% off, or 27 cm⁻¹, with 11 too high. 25 are within 6%, and the worst is 9% off. Of 24 differences of 20 cm⁻¹ or more between like bands, 19 have the right sign, and their median error is 60%. 2 more measured bands couldn't be matched with a calculated one. 1 hadn't finished, and couldn't turn the verdict. That missed our marks, which were a median of 2.5%, nine in ten within 6%, four signs in five, and differences to 50%."], "members": [{"member": "SiMe₂(NMe₂)₂", "note": "Here it's the highest heavy-atom stretch of O on two Al and Si.", "r²SCAN+rVV10": 919.0, "rev-vdW-DF2": 888.0, "PBEsol": 896.0}, {"member": "SiMe₃(NMe₂)", "note": "Here it's the highest heavy-atom stretch of O on two Al and Si.", "r²SCAN+rVV10": 914.0, "rev-vdW-DF2": 882.0, "PBEsol": 883.0}], "agreement": {"margin": 10.0, "all methods": {"on_each_member's_sign": {"agree": 2, "disagree": 0}, "on_each_pair's_order": {"agree": 0, "disagree": 0, "too_close_to_tell": 1}}, "rev-vdW-DF2 against r²SCAN+rVV10": {"on_each_member's_sign": {"agree": 2, "disagree": 0}, "on_each_pair's_order": {"agree": 0, "disagree": 0, "too_close_to_tell": 1}, "mean_difference": -31.5, "mean_absolute_difference_as_percent_of_the_mean_size": 3.4, "mean_absolute_difference_in_changes_between_members_as_percent_of_their_mean_size": null}, "PBEsol against r²SCAN+rVV10": {"on_each_member's_sign": {"agree": 2, "disagree": 0}, "on_each_pair's_order": {"agree": 0, "disagree": 0, "too_close_to_tell": 1}, "mean_difference": -27.0, "mean_absolute_difference_as_percent_of_the_mean_size": 2.9, "mean_absolute_difference_in_changes_between_members_as_percent_of_their_mean_size": null}}}]}